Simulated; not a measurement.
{"formula": "Pd4Si", "space_group": "Fdd2", "property": "electric field gradients and quadrupole couplings", "method": {"name": "r²SCAN", "program": "our DFT code", "known_error": "In our tests on 74 crystals, 83 quadrupole couplings of various elements lay typically 10% from the measured ones, and within 25% four times in five, though small ones can be far off."}, "notes": ["The gradients are for atoms at rest. Vzz is the tensor's principal value of largest size. A coupling is the size of eQVzz/h, for the isotope's tabulated quadrupole moment Q (Stone, IAEA, INDC(NDS)-0833, 2021). A site's number counts its element's sites in the structure's order."], "caution": "Some of these results are doubtful; see the notes after them.", "values": {"sites": {"Pd1": {"Vzz_1e21_V_per_m2": -4.91, "asymmetry": 0.97, "isotope": "105Pd", "quadrupole_coupling_size_MHz": 78.4, "highest_NQR_line_MHz": 20.8}, "Pd2": {"Vzz_1e21_V_per_m2": -4.71, "asymmetry": 0.82, "Vzz_axis": "at 67° to its shortest bond (to Si)", "isotope": "105Pd", "quadrupole_coupling_size_MHz": 75.2, "highest_NQR_line_MHz": 20.5}, "Si": {"Vzz_1e21_V_per_m2": -1.53, "asymmetry": 0.3}}}, "structure": {"cell": {"a": 9.591, "b": 10.542, "c": 6.023}, "sites": [["Pd", "16b", 0.0696, 0.1157, 0], ["Pd", "16b", 0.1171, 0.1882, 0.5657], ["Si", "8a", 0, 0, 0.65]], "relaxed_in": "r²SCAN", "starting_structure": "a calculated one from the Alexandria database"}, "ground_state": {"method": "r²SCAN", "program": "our DFT code", "energy_above_hull_meV_per_atom": 83, "magnetic_order": "none"}, "notes_on_the_results": {"notes": ["By Löwdin's projections, Pd1's d orbitals hold 9.35 electrons, and dxy + dx²−y² − (dxz + dyz)/2 − dz² is −0.08, with z along the axis of Vzz; Pd2's d orbitals hold 9.34 electrons, and dxy + dx²−y² − (dxz + dyz)/2 − dz² is −0.07, with z along the axis of Vzz. These counts move charge from anions to cations, so they compare only between sites with like neighbours, and to about 0.03 electron. A positive imbalance makes Vzz more positive, but uneven p orbitals, which aren't counted, often outweigh it.", "The gradient at Pd1 and Pd2 is what is left of large parts that cancel. In our repeats of gradients over 0.3 × 10²¹ V/m² that passed our other checks, our DFT code's and VASP's sizes differed by over a quarter at 3 of 36 sites of Pd and 12 of 55 of Pt.", "At Si, a coarser mesh of k-points may change the gradient by up to a quarter, or by 0.04 × 10²¹ V/m² where it is small.", "Where the asymmetry is near 1, Vzz's sign and axis say little.", "The remaining notes are on the crystal's structure and ground state.", "Another structure of this formula, one from Alexandria in space group Cmmm, lies 63 meV per atom below the crystal."]}, "run_times": {"this_property": ["Our DFT code, r²SCAN single point with electric field gradients, 2 runs (10 atoms): 14 s (1,215 k-points) and 44 s (2,880 k-points) on 16 vCPUs (AMD EPYC).", "Our DFT code, r²SCAN single point (10 atoms, 576 k-points): 60 s on 4 vCPUs (AMD EPYC).", "Together these used 19 vCPU-minutes."]}}